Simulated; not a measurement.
{"formula": "Cs2Rb2ZnBi2", "space_group": "R-3m", "property": "phonon spectrum", "method": {"name": "harmonic phonons by finite displacements in r²SCAN+rVV10", "program": "The DFT code for the forces and phonopy 4.13 for the interpolation, with our own scripts for the force constants and sums", "known_error": "In our tests of r²SCAN on insulators without moments, the highest optical frequency at Γ, without any longitudinal shift, was typically 1.3% from the measured one (91 crystals) and the entropy at 298 K 1.2% (62), with nine in ten within about 6 and 4%, but one soft polar mode was 30% too low."}, "notes": ["The force constants are from frozen waves at 4 distinct wavevectors, on a superlattice that is at least 12 Å across.", "The LO–TO splitting is from Born charges and ε∞ found by perturbation theory with r²SCAN.", "The optical frequencies at Γ are without the shift of the longitudinal modes.", "The sums over the modes are given whether or not the crystal survives to each temperature, and leave out anharmonicity and thermal expansion.", "An instability between the calculated wavevectors could be missed, as could a weak one to a uniform strain.", "The Debye temperature is that of a Debye spectrum with the same mean frequency, and can lie far from the usual one, which rests on the sound waves.", "The dispersion's lines are in the reciprocal axes of the conventional cell, and run from Γ up to the wave that doubles the primitive cell. A point with * is interpolated, which is least sure for the lowest branches, and can make a real mode imaginary. At ζ = 0 the longitudinal modes have their shift for that direction.", "Wavevectors q are in the reciprocal axes of the conventional cell.", "The vibrations are calculated without spin–orbit coupling, which can shift them with such heavy atoms.", "The remaining notes are on the crystal's structure and ground state.", "The ground state's two gaps alone don't show whether spin–orbit coupling has inverted the bands.", "Without spin–orbit coupling, the gap in r²SCAN+rVV10 of a compound of Pb, Bi or Po can be far wider than the real one, as it is in PbTe and Bi₂Te₃.", "With spin–orbit coupling a gap in r²SCAN+rVV10 is usually too narrow, unless the bands are inverted, so it needn't be nearer the real one than the gap without."], "caution": "Some of these results are doubtful; see the notes after them.", "structure": {"cell": {"a": 6.329, "c": 31.118}, "sites": [["Cs", "6c", 0, 0, 0.2062], ["Rb", "6c", 0, 0, 0.3724], ["Zn", "3a", 0, 0, 0], ["Bi", "6c", 0, 0, 0.0817]], "relaxed_in": "r²SCAN+rVV10", "starting_structure": "a calculated one from the Open Quantum Materials Database"}, "values": {"has_imaginary_modes": null, "highest_frequency_cm-1": 263, "optical_frequencies_at_gamma_cm-1": [15, 15, 42, 42, 52, 52, 54, 58, 58, 60, 63, 63, 72, 72, 81, 81, 111, 258], "highest_longitudinal_frequency_at_gamma_cm-1": 263, "frequencies_at_zone_boundary_cm-1": {"q = (0, 0, 3/2)": [8, 8, 12, 12, 32, 42, 46, 54, 54, 54, 55, 55, 56, 64, 64, 72, 72, 81, 81, 113, 263], "q = (1/2, 0, 1/2)": [17, 24, 24, 32, 32, 42, 45, 45, 48, 51, 56, 58, 61, 64, 67, 68, 75, 83, 84, 109, 254], "q = (0, 1/2, 1)": [19, 27, 29, 30, 32, 41, 44, 47, 49, 52, 52, 57, 60, 64, 67, 69, 75, 81, 84, 109, 255]}, "dispersion_cm-1": {"(ζ, 0, 0)": {"ζ = 0": [0, 0, 0, 15, 15, 42, 42, 52, 52, 54, 58, 58, 60, 63, 71, 73, 73, 81, 87, 111, 258], "ζ = 3/8*": [15, 22, 23, 30, 33, 40, 45, 46, 49, 52, 53, 58, 62, 65, 67, 68, 75, 83, 84, 109, 255], "ζ = 3/4*": [13, 20, 23, 28, 31, 39, 39, 49, 49, 55, 56, 56, 60, 65, 68, 70, 72, 83, 84, 110, 258], "ζ = 9/8*": [11, 13, 15, 20, 27, 39, 42, 52, 53, 54, 55, 56, 59, 65, 67, 72, 72, 82, 82, 112, 261], "ζ = 3/2": [19, 27, 29, 30, 32, 41, 44, 47, 49, 52, 52, 57, 60, 64, 67, 69, 75, 81, 84, 109, 255]}, "(ζ, ζ, 0)": {"ζ = 0": [0, 0, 0, 15, 15, 42, 42, 52, 52, 54, 58, 58, 60, 63, 71, 73, 73, 81, 87, 111, 258], "ζ = 1/6*": [12, 21, 22, 29, 30, 39, 40, 47, 47, 54, 56, 59, 61, 65, 68, 69, 74, 83, 85, 110, 255], "ζ = 1/4*": [17, 26, 28, 33, 33, 38, 44, 45, 46, 55, 55, 60, 61, 62, 67, 67, 75, 84, 84, 109, 254], "ζ = 1/3*": [21, 28, 30, 32, 37, 42, 43, 44, 45, 52, 56, 59, 60, 63, 67, 67, 75, 83, 84, 109, 254], "ζ = 1/2": [19, 27, 29, 30, 32, 41, 44, 47, 49, 52, 52, 57, 60, 64, 67, 69, 75, 81, 84, 109, 255]}, "(0, 0, ζ)": {"ζ = 0": [0, 0, 0, 15, 15, 42, 46, 52, 52, 54, 58, 58, 63, 63, 68, 73, 73, 81, 81, 111, 263], "ζ = 3/8*": [2, 2, 11, 15, 15, 42, 45, 52, 52, 54, 58, 58, 63, 63, 66, 72, 72, 81, 81, 111, 263], "ζ = 3/4*": [5, 5, 14, 14, 21, 42, 45, 53, 53, 55, 57, 57, 63, 63, 63, 72, 72, 81, 81, 112, 263], "ζ = 9/8*": [7, 7, 13, 13, 29, 42, 45, 53, 53, 55, 56, 56, 58, 64, 64, 72, 72, 81, 81, 113, 263], "ζ = 3/2": [8, 8, 12, 12, 32, 42, 46, 54, 54, 54, 55, 55, 56, 64, 64, 72, 72, 81, 81, 113, 263]}}, "density_of_states": {"bin_width_cm-1": 20, "percent_of_modes": [6, 21, 32, 21, 10, 5, 0, 0, 0, 0, 0, 0, 4, 0]}, "mean_frequency_cm-1": 64, "mean_frequency_by_element_cm-1": {"Cs": 49, "Rb": 55, "Zn": 124, "Bi": 57}, "debye_temperature_of_the_mean_frequency_K": 122, "widest_gap_cm-1": 141, "branch_groups": [{"branches": 19, "range_cm-1": [0, 87], "kinetic_energy_percent": {"Rb": 32, "Cs": 31, "Bi": 26, "Zn": 11}}, {"branches": 1, "range_cm-1": [109, 113], "kinetic_energy_percent": {"Bi": 97}}, {"branches": 1, "range_cm-1": [254, 263], "kinetic_energy_percent": {"Zn": 86, "Bi": 14}}], "zero_point_energy_meV_per_atom": 11.8, "vibrational_free_energy_meV_per_atom": {"50 K": 8, "100 K": -6, "200 K": -50, "298 K": -106, "600 K": -322, "1000 K": -669}, "vibrational_entropy_J_per_K_mol_atoms": {"50 K": 18.5, "100 K": 33.3, "200 K": 49.7, "298 K": 59.5, "600 K": 76.8, "1000 K": 89.5}, "isochoric_heat_capacity_J_per_K_mol_atoms": {"50 K": 19.2, "100 K": 22.8, "200 K": 24.3, "298 K": 24.6, "600 K": 24.9, "1000 K": 24.9}, "isochoric_specific_heat_at_298_K_J_per_g_K": 0.188, "mean_on_site_force_constant_N_per_m": {"Cs": 20, "Rb": 17, "Zn": 87, "Bi": 63}, "rms_displacement_along_one_axis_at_298_K_Å": null, "rms_displacement_along_one_axis_at_0_K_Å": null, "rms_displacement_by_axis_at_298_K_Å": null}, "ground_state": {"method": "r²SCAN+rVV10", "program": "dft", "energy_above_hull_meV_per_atom": 16, "magnetic_order": "none"}, "notes_on_the_results": {"notes": ["The zone's boundary is listed only where a wave doubles the cell. The softest mode there has 58% of its kinetic energy on Bi and 33% on Cs, and moves the atoms mostly perpendicular to c.", "A mode at Γ or on the zone's boundary is too soft, beside the calculation's noise, to be sure of its frequency or that it's real, so the displacements are unsettled and may be far off, and the sums at 50 to 200 K are less sure than the rest."]}, "run_times": {"this_property": ["r²SCAN+rVV10 single point (7 atoms, 200 k-points): 30 s on 4 vCPUs (Intel Xeon).", "r²SCAN+rVV10 single point, 28 runs: from 11 s (7 atoms, 200 k-points) to 83 s (14 atoms, 100 k-points) on 16 vCPUs, summing to 16 min.", "r²SCAN DFPT permittivity and Born charges with their ground state (7 atoms, 64 k-points, further k-points of its own for the field's response): 23 s on 16 vCPUs (Intel Xeon).", "phonopy, phonon spectrum and thermal properties from given force constants (7 atoms): 3 s on 4 vCPUs (AMD EPYC).", "phonopy, phonon density of states from given force constants (7 atoms): 2 s on 4 vCPUs (AMD EPYC).", "phonopy, phonon dispersion from given force constants (7 atoms): 3 s on 4 vCPUs (AMD EPYC).", "Together these used 4.4 vCPU-hours."]}}